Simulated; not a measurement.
{"material": "amorphous In₆₆Sn₂₃Hf₁₁ oxide", "family": "amorphous oxide semiconductors", "design": {"base": "In", "second": "Sn", "second_percent": 23, "third": "Hf", "third_percent": 11, "fourth": null, "fourth_percent": 0}, "nominal_atomic_percent": {"Hf": 4.12, "In": 24.72, "O": 62.55, "Sn": 8.61}, "method": "One cell of this glass, which learned potentials quenched from the melt and DFT then relaxed. One cell's values scatter about the glass's. Springs kept the hot anions from pairing. So fast a quench leaves more disorder than a real glass has, and the composition may really crystallise or unmix. VASP then calculated the cells in r²SCAN+rVV10 at one k-point, without spin. A cell counts as relaxed if no force is over 0.15 eV/Å. A learned potential proposes how the ions follow a strain or a field, and directions in which it slides are pinned. That can leave one cell's modulus a fifth too high. The moduli are Voigt's averages, an upper bound. Neighbours are counted within 1.32 times the cation's usual distance to its three nearest anions, and their means are over the cations. The mean bond length averages each kind of bond's median. The formation energy is from the elements' crystals and molecules, whose runs had their own cutoff and k-meshes, with no correction. The electrons' responses are plain r²SCAN's. The spectrum is of independent electrons on a finer mesh, with the empty bands raised by HSE06's shift. Tauc's line is fitted where α is 30,000 to 200,000 per cm, and no gap is given where it ends well below the cells' lowest transitions. The index is at 633 nm, from ε∞ in a finite field, with that spectrum's dispersion.", "check_against_measurements": {"summary": "Against measurements on dense films and bulk glasses of oxides and oxynitrides, this method's mean error, and its root-mean-square error in a change, were: density 1% low and 5% (45 cases); Young's modulus 18% low and 21% (29 cases); index 1% high and 3% (34 cases); dielectric constant κ 3% low and 37% (76 cases); Tauc gap 13% low and 23% (31 cases, and 1 with no value). Over amorphous materials of all sorts, they were 1% high and 2% for 50 bond lengths, and 1% high and 13% for 53 coordination numbers. No formation energy or thermal conductivity was compared.", "properties": {"density": {"bar": "met", "least_change_taken_as_resolved": "12%"}, "Young's modulus": {"bar": "missed, with an error in a change of 21% (23% among films), against a bar of 11% and 64% for predicting no change", "least_change_taken_as_resolved": "26%"}, "refractive index": {"bar": "missed, with an error in a change of 4.1% among films, against a bar of 3.5% and 19% for predicting no change", "least_change_taken_as_resolved": "7%"}, "dielectric constant κ": {"bar": "missed, with an error in a change of 37% (45% among films), against a bar of 15% and 90% for predicting no change", "least_change_taken_as_resolved": "57%"}, "mean bond length": {"bar": "missed, with an error in a change of 2.7% among films, against a bar of 2% and 22% for predicting no change", "least_change_taken_as_resolved": "4%"}, "mean coordination number": {"bar": "missed, with an error in a change of 13% (15% among films), against a bar of 10% and 69% for predicting no change", "least_change_taken_as_resolved": "17%"}}}, "atoms_in_the_cell": {"Hf": 4, "In": 24, "O": 60, "Sn": 8}, "density_g_per_cm3": 7.026, "youngs_modulus_gpa": 105.717, "mean_coordination": 5.75, "mean_bond_length_angstrom": 2.126, "formation_energy_ev_per_atom": -1.992, "bulk_modulus_gpa": 101.07, "shear_modulus_gpa": 39.873, "failures": [], "structure_from_the_learned_potential": {"cubic_cell_side_angstrom": 10.854, "positions_angstrom": {"Hf": [[0.635, 4.802, 5.791], [7.555, 6.182, 0.908], [0.817, 1.236, 6.157], [6.731, 7.787, 3.71]], "In": [[5.775, 4.913, 4.826], [0.685, 8.738, 5.443], [3.187, 2.885, 10.44], [4.415, 5.624, 1.203], [8.485, 3.318, 7.103], [4.966, 8.049, 9.673], [8.887, 10.358, 4.369], [10.819, 0.666, 10.417], [0.845, 0.373, 2.866], [3.406, 10.215, 0.258], [6.342, 5.655, 8.474], [6.056, 1.065, 9.471], [9.885, 5.837, 9.089], [2.668, 3.533, 3.731], [9.717, 8.729, 1.755], [2.299, 5.851, 8.355], [3.629, 0.225, 7.578], [3.585, 7.203, 6.072], [10.313, 5.937, 3.272], [6.423, 10.657, 1.962], [8.585, 7.006, 6.199], [8.868, 0.424, 7.533], [8.029, 3.123, 10.761], [5.844, 1.486, 5.208]], "O": [[6.667, 1.56, 0.681], [7.836, 9.28, 2.571], [5.099, 1.238, 3.048], [1.041, 7.158, 9.587], [0.422, 4.973, 7.821], [7.813, 1.583, 6.003], [7.515, 6.081, 4.688], [7.877, 1.005, 3.309], [5.338, 9.321, 3.305], [5.703, 4.416, 6.931], [10.354, 10.661, 1.378], [6.75, 7.758, 8.463], [5.175, 1.717, 7.551], [2.299, 4.716, 0.977], [8.654, 6.869, 2.478], [2.737, 10.354, 2.202], [1.379, 5.236, 3.904], [1.613, 2.369, 2.325], [8.14, 5.128, 10.046], [2.65, 8.481, 4.728], [1.323, 3.015, 5.316], [3.49, 4.208, 8.893], [3.508, 9.36, 8.871], [10.215, 2.005, 7.424], [9.561, 7.667, 8.001], [2.453, 1.962, 7.326], [3.341, 7.284, 0.414], [10.13, 10.289, 6.154], [2.753, 5.132, 6.34], [1.652, 7.699, 7.126], [4.519, 4.423, 3.009], [1.252, 2.356, 10.427], [4.843, 3.598, 0.53], [10.721, 5.23, 0.169], [5.802, 6.225, 10.453], [8.287, 5.328, 7.518], [9.757, 2.276, 0.442], [9.571, 3.992, 5.361], [7.688, 2.36, 8.87], [7.314, 10.427, 8.644], [6.028, 6.724, 2.083], [9.91, 3.938, 2.617], [4.601, 10.683, 5.685], [10.612, 9.37, 3.664], [10.342, 1.33, 4.332], [8.645, 7.86, 0.019], [10.498, 6.727, 5.274], [0.47, 7.366, 2.017], [5.466, 9.732, 0.143], [3.988, 1.029, 9.92], [7.814, 8.732, 5.247], [5.109, 6.912, 4.794], [4.23, 6.771, 8.07], [9.982, 10.109, 9.079], [1.453, 9.992, 10.398], [4.286, 3.021, 5.144], [1.974, 0.306, 4.66], [1.58, 10.418, 7.263], [7.26, 4.23, 1.519], [6.862, 3.251, 4.025]], "Sn": [[3.893, 3.374, 7.088], [3.628, 10.089, 4.005], [5.81, 2.926, 2.183], [1.474, 6.529, 0.601], [0.41, 3.465, 1.09], [8.903, 2.684, 3.923], [1.387, 9.014, 8.667], [8.342, 8.773, 9.147]]}}, "structure_relaxed_by_dft": {"cubic_cell_side_angstrom": 10.833, "positions_angstrom": {"Hf": [[0.643, 4.8, 5.776], [7.534, 6.171, 0.914], [0.822, 1.234, 6.152], [6.72, 7.779, 3.705]], "In": [[5.766, 4.911, 4.821], [0.678, 8.702, 5.409], [3.193, 2.864, 10.419], [4.403, 5.616, 1.196], [8.471, 3.303, 7.091], [4.958, 8.029, 9.644], [8.86, 10.358, 4.365], [10.801, 0.668, 10.385], [0.836, 0.372, 2.856], [3.394, 10.142, 0.259], [6.339, 5.628, 8.46], [6.041, 1.055, 9.458], [9.87, 5.821, 9.077], [2.669, 3.521, 3.715], [9.691, 8.729, 1.748], [2.299, 5.847, 8.343], [3.618, 0.214, 7.588], [3.587, 7.219, 6.076], [10.28, 5.923, 3.257], [6.402, 10.648, 1.955], [8.579, 6.978, 6.186], [8.855, 0.405, 7.508], [7.998, 3.122, 10.737], [5.821, 1.479, 5.219]], "O": [[6.649, 1.554, 0.676], [7.812, 9.27, 2.567], [5.074, 1.241, 3.052], [1.025, 7.144, 9.579], [0.428, 4.955, 7.812], [7.8, 1.55, 5.983], [7.515, 6.06, 4.664], [7.874, 1.022, 3.256], [5.328, 9.311, 3.3], [5.7, 4.397, 6.918], [10.307, 10.662, 1.366], [6.742, 7.738, 8.424], [5.165, 1.713, 7.542], [2.318, 4.728, 0.956], [8.628, 6.874, 2.476], [2.73, 10.344, 2.196], [1.366, 5.211, 3.866], [1.605, 2.363, 2.312], [8.124, 5.126, 10.03], [2.646, 8.45, 4.697], [1.325, 3.011, 5.3], [3.485, 4.2, 8.88], [3.475, 9.316, 8.856], [10.194, 1.994, 7.429], [9.564, 7.648, 7.983], [2.451, 1.961, 7.307], [3.333, 7.317, 0.428], [10.129, 10.262, 6.138], [2.748, 5.138, 6.314], [1.641, 7.694, 7.111], [4.514, 4.425, 3.007], [1.257, 2.349, 10.395], [4.845, 3.583, 0.53], [10.701, 5.226, 0.189], [5.795, 6.207, 10.437], [8.279, 5.314, 7.501], [9.734, 2.28, 0.408], [9.556, 3.985, 5.354], [7.644, 2.376, 8.845], [7.32, 10.412, 8.65], [6.005, 6.717, 2.086], [9.884, 3.921, 2.596], [4.587, 10.646, 5.687], [10.586, 9.357, 3.647], [10.317, 1.33, 4.334], [8.624, 7.841, 0.018], [10.494, 6.705, 5.261], [0.465, 7.369, 2.016], [5.475, 9.708, 0.132], [3.976, 0.998, 9.909], [7.814, 8.718, 5.246], [5.128, 6.92, 4.819], [4.233, 6.75, 8.058], [9.99, 10.054, 9.053], [1.436, 9.957, 10.4], [4.273, 3.007, 5.131], [1.967, 0.304, 4.656], [1.571, 10.424, 7.282], [7.254, 4.225, 1.536], [6.853, 3.244, 4.038]], "Sn": [[3.881, 3.374, 7.071], [3.616, 10.071, 3.998], [5.806, 2.925, 2.191], [1.476, 6.536, 0.61], [0.409, 3.456, 1.074], [8.887, 2.687, 3.905], [1.321, 9.004, 8.654], [8.328, 8.741, 9.12]]}}, "run_times": ["melt and quench on the learned potential PET-MAD-S 1.6 (with VASP's single points, to correct its pressure), 6 runs (96 to 99 atoms): 2,640 to 4,708 s each on 16 vCPUs (AMD EPYC).", "r²SCAN+rVV10 relaxation in VASP, 6 runs (96 to 99 atoms): 529 to 4,060 s each on 16 vCPUs (AMD EPYC).", "r²SCAN response to a field in VASP, 4 runs (96 to 99 atoms): 1,496 to 1,995 s each on 16 vCPUs (AMD EPYC, Intel Xeon).", "r²SCAN+rVV10 force constants in VASP, 4 runs (96 to 99 atoms): 745 to 1,197 s each on 16 vCPUs (AMD EPYC, Intel Xeon).", "r²SCAN+rVV10 elastic constants in VASP, 6 runs (96 to 99 atoms): 1,287 to 2,909 s each on 16 vCPUs (AMD EPYC).", "HSE06 levels in VASP, 4 runs (96 to 99 atoms): 266 to 357 s each on 16 vCPUs (AMD EPYC).", "r²SCAN optical spectrum in VASP, 4 runs (96 to 99 atoms): 1,096 to 1,995 s each on 16 vCPUs (AMD EPYC, Intel Xeon)."]}